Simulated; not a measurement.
{"formula": "Cd3P2", "space_group": "P4_2/nmc", "property": "relaxed structure and ground state", "method": {"name": "r²SCAN0", "program": "dft", "in_general": "The crystal is relaxed with density functional theory in a plane-wave PAW code, using r²SCAN0, a hybrid of r²SCAN with a quarter of exact exchange, with spin. DFT starts from a learned potential's guess (PET-MAD or PET-OMat) where that lies near the starting structure, and from the starting structure too where the guess goes far. A few collinear magnetic orders are tried wherever a moment survives, and the relaxation keeps the starting symmetry unless such an order lowers it. All this is at 0 K, for perfectly ordered crystals, without zero-point energy, spin–orbit coupling, a Hubbard U or long-range dispersion forces. Here r²SCAN relaxes each crystal first and searches its magnetic orders. r²SCAN0 then relaxes it again on a coarser k-mesh, and its energy is corrected to the usual mesh by the change that r²SCAN shows between the two. In HSE06, where we tested it, that leaves an error of about 2 meV per atom in an insulator, and up to 20 in a metal. Where both functionals give a crystal no moments and a gap of over 0.15 eV, and r²SCAN shows that the coarser mesh displaces its structure, that is corrected in the same way.", "caveats": ["r²SCAN0 is meant for wide gaps. In our tests, those that it put under 5 eV were 0.8 eV too wide on average.", "This is the tetragonal Cd₃P₂, of the Zn₃P₂ type. It has also been described as cubic."]}, "structure": {"origin_choice": 2, "cell": {"a": 8.76, "c": 12.301}, "sites": [["Cd", "8g", 0.25, 0.04, 0.1327], ["Cd", "8g", 0.25, 0.5066, 0.4], ["Cd", "8g", 0.25, 0.5357, 0.8514], ["P", "4c", 0.75, 0.25, 0.007], ["P", "4d", 0.25, 0.25, 0.4907], ["P", "8f", 0.0075, 0.9925, 0.25]], "relaxed_in": "r²SCAN0", "starting_structure": "a calculated one from the Materials Project", "before_relaxation": {"space_group": "P4_2/nmc", "origin_choice": 2, "cell": {"a": 8.803, "c": 12.35}, "sites": [["Cd", "8g", 0.25, 0.0389, 0.1323], ["Cd", "8g", 0.25, 0.5069, 0.4002], ["Cd", "8g", 0.25, 0.5353, 0.8505], ["P", "4c", 0.75, 0.25, 0.0078], ["P", "4d", 0.25, 0.25, 0.4909], ["P", "8f", 0.0075, 0.9925, 0.25]]}}, "values": {"volume_Å3_per_atom": 23.6, "density_g_per_cm3": 5.62, "formation_energy_eV_per_atom": -0.191, "band_gap_eV": 1.56, "least_direct_gap_eV": 1.56, "magnetic_order": "none"}, "notes_on_the_results": {"notes": ["Relaxed Cd₃P₂: space group P4_2/nmc, 40 atoms in the primitive cell, 23.60 Å³ per atom, 5.62 g/cm³", "Neighbours: Cd1 has 4 P (1 at 2.54, 2 at 2.60 and 1 at 3.07 Å) [CdP₄ tetrahedron, uneven bonds, angles 100 to 120°]. Cd2 has 4 P (2 at 2.51 and 2 at 2.81 Å, the nearest two 122° apart) [CdP₄ tetrahedron, uneven bonds, angles 98 to 122°]. Cd3 has 4 P (1 at 2.56, 2 at 2.61 and 1 at 3.03 Å) [CdP₄ tetrahedron, uneven bonds, angles 99 to 120°]. P1 has 6 Cd (2 at 2.51, 2 at 2.56 and 2 at 3.07 Å). P2 has 6 Cd (2 at 2.51, 2 at 2.54 and 2 at 3.03 Å). P3 has 6 Cd (2 at 2.60, 2 at 2.61 and 2 at 2.81 Å). The shortest Cd–Cd distance is 3.31 Å.", "Formation energy: −0.191 eV per atom, from hcp Cd (space group P6_3/mmc) and black P (space group Cmce; measured enthalpies usually start from red P or else from white P, which lies higher).", "Magnetism: no moments.", "r²SCAN had relaxed the crystal to 23.83 Å³ per atom.", "Band gap (r²SCAN0): 1.56 eV, direct, at Γ. On this structure r²SCAN's gap is 0.41 eV, and direct. r²SCAN0 is meant for wide gaps. In our tests, those that it put under 5 eV were 0.8 eV too wide on average."]}, "run_times": {"this_calculation": ["The learned potential PET-MAD, first guess at the structure, which DFT may not use (40 atoms): 13 s on 4 vCPUs (AMD EPYC).", "r²SCAN single point, 5 runs (40 atoms): from 14 s (18 k-points, spin-polarised) to 52 s (64 k-points) on 16 vCPUs, summing to 1.9 min.", "r²SCAN single point, 2 runs (40 atoms): 26 s (18 k-points, light settings) and 40 s (8 k-points) on 4 vCPUs (AMD EPYC).", "r²SCAN relaxation (40 atoms, 36 k-points, 4 steps): 18 s on 16 vCPUs (AMD EPYC).", "r²SCAN0 relaxation (40 atoms, 8 k-points, 4 steps): 1.9 min on 32 vCPUs (Intel Xeon).", "r²SCAN single point with band energies, 2 runs (40 atoms, 36 k-points): 13 s (bands at 3 k-points) and 28 s (bands at 33 k-points) on 16 vCPUs (AMD EPYC).", "r²SCAN0 single point (40 atoms, 8 k-points): 27 s on 32 vCPUs (AMD EPYC).", "Together these used 2.1 vCPU-hours."]}}